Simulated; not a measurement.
{"fragment": "HCOOH", "formula": "CH2O2", "covered_by": "dmpd*, 2 in the cell, or 1.2 a nm²", "abbreviations": {"dmpd": "2,4-dimethylpentadienyl, C7H11"}, "face": "Ru(10-15)", "about": "Part of a network of reactions for the thermal atomic layer deposition of Ru on itself. The slab was cut from the crystal at rev-vdW-DF2's lattice (a = 2.711, c = 4.276 Å), and is 7.2 Å thick, with its lowest 50% of atoms held. It has narrow (0001) terraces, between steps of both close-packed sorts. In rev-vdW-DF2's tests of this slab with Cl, CO and an adatom, a finer k-mesh than the energies' moved an energy of adsorption by up to 0.01 eV (0.6%), a wider cell (where the site was the same) by 0.01 eV (0.6%), and more held layers by 0.13 eV (7.0%), where the percentages are of those energies' mean size.", "method": "Plane-wave PAW DFT in our DFT code. rev-vdW-DF2 made the structures and vibrations, from starts that learned potentials proposed, and r²SCAN+rVV10, optB88-vdW and RPBE are single points on those structures. optB88-vdW is close kin to rev-vdW-DF2, so their agreement shows little. RPBE has no dispersion, so it binds large fragments too weakly, to the slab and to each other. A star marks what is adsorbed. Energies are electronic, with no zero-point energy unless they say so. PET-MAD ran with D3 dispersion. The slab is Ru100, with its lowest 50 atoms held, in a cell of 1.69 nm² by 25 Å, with a dipole correction. Its k-mesh is 2×2 shifted for structures and 2×2 shifted for energies, which are extrapolated from a Gaussian smearing of 0.2 eV. Each energy had a search for lower electronic states. rev-vdW-DF2's also tested for a magnet, and the other methods have spin only where it found one. In a bond or a structure the slab's atoms are marked (s) and the layer's (l), and z is from the slab's highest atom under the layer alone. Atoms count as bonded within 1.22 times the sum of their covalent radii plus 0.1 Å, and hollows of different stacking aren't told apart. Wavenumbers are with the slab held still, so by the reduced mass the stretch of a bond to one of its atoms is too low, by up to about half where that atom is much the lighter. The layer is held still too, so the stretch of a heavy atom's bond to one of its light atoms can be several times too low. The layer's copies are spectators, and whatever the equation names is added to them. Every structure has that same count, which stay whole on the slab but are arranged anew, and its energy is taken against the layer alone, as its own search arranged it, which needn't be the lowest way. What is added can squeeze the spectators into the rest of a small cell, which can cost more than on a wide face at this coverage. Only a metal atom that is added, bare or in a complex, may bond to spectators, and not if one of its ligands is their like. Any other bond to one counts as another species, and so as another step. Whether such a layer would form, or last at a process's temperature, isn't tested here.", "the_layer_alone_in_rev-vdW-DF2": {"copies_by_their_bonds": {"C to 1 Ru (×3); C to 2 Ru (×2)": 1, "C to 1 Ru (×2); C to 2 Ru (×3)": 1}}, "known_errors": ["Against 9 binding energies of H, O and small molecules on Ru, Rh and Ir, derived from measurements, the mean absolute error was 0.33 eV (29% of the mean size) in rev-vdW-DF2, 0.49 (43%) in r²SCAN+rVV10, 0.33 (29%) in optB88-vdW and 0.29 (25%) in RPBE. In rev-vdW-DF2, all of them were too strong. RPBE's error is mostly that of NH₃ and two alkanes, which it binds too weakly or not at all. In rev-vdW-DF2, 7 differences between them of over 0.2 eV (0.61 on average) were 25% off, and 100% had the right sign. So rev-vdW-DF2 missed our pass mark (0.2 eV and 25%, with differences under 50% off and 85% right in sign). Trends between faces are barely tested. No measured case had a halogen, a precursor or a large ligand, or was on Mo or a compound.", "That check is of clean faces. Among spectators only two values were checked, water's binding among O on Ru and CO's barrier to burning among O on Rh (with 0.44 of a layer, against the measured 0.5), and the mean absolute error was 0.18 eV (20% of the mean size) in rev-vdW-DF2, 0.33 (37%) in r²SCAN+rVV10, 0.18 (21%) in optB88-vdW and 0.27 (30%) in RPBE. These are too few for a pass.", "A lower arrangement may exist. A fragment that is no step's reactant has seldom had such a start.", "Of 161 random states and tops on covered faces, a search twice as long from another seed found one lower by over 0.1 eV for 29 (18%), by 1.12 eV at most, and only a higher one for 25. It found one for 1 of the 2 that had none.", "In 14 random cases with no spin in the narrower cells, VASP's r²SCAN+rVV10 gave the saddles' heights over their two ends within 0.008 eV of this program's on average (1.0% of their mean size), and 0.04 eV at worst."], "search": "The learned potential PET-MAD relaxed 66 starts, and then 32 changes to the lowest. Some were set aside, as it broke up (6 starts). Another learned potential relaxed the lowest again. DFT relaxed 4 of the proposed structures.", "reaction": "HCOOH(g) → HCOOH*", "its_energy_eV": {"covered": {"rev-vdW-DF2": -1.23, "r²SCAN+rVV10": -1.45, "optB88-vdW": -1.32, "RPBE": -0.43, "range": "1.02 eV, 92% of their mean size (0.22 eV without RPBE)", "signs": "agree"}, "clean": {"rev-vdW-DF2": -1.31, "r²SCAN+rVV10": -1.6, "optB88-vdW": -1.29, "RPBE": -0.52}}, "rise_from_the_clean_face_eV": {"rev-vdW-DF2": 0.07, "r²SCAN+rVV10": 0.14, "optB88-vdW": -0.03, "RPBE": 0.09, "range": "0.17 eV, of values near zero (0.17 eV without RPBE)", "signs": "too near zero to tell"}, "in_rev-vdW-DF2": {"bonded": "O to 1 Ru (×2); C to 1 Ru", "bonded_on_the_clean_face": "O to 1 Ru (×2); C to 1 Ru", "bonds_to_the_slab_Å": {"O1–Ru(s)": [2.03], "C2–Ru(s)": [2.13], "O4–Ru(s)": [2.27]}, "own_bonds_Å": {"O1–C2": 1.32, "C2–H3": 1.1, "C2–O4": 1.45, "O4–H5": 0.98}, "bader_charge_e": -0.51, "bader_charges_e": {"O1": -1.07, "C2": 0.92, "H3": 0.07, "O4": -1.01, "H5": 0.57}, "work_function_eV": {"the_layer_alone": 4.01, "with_it": 4.01}, "wavenumbers_cm-1": "82 109 143 234 378 465 494 584 773 962 1092 1208 1297 2965 3524", "to_the_nearest_spectators_Å": ["H3–H(l) 2.23", "O4–H(l) 2.46"], "structure_Å": "O1 0.00 0.00 1.72; C2 -0.76 1.07 1.59; H3 -1.81 1.00 1.91; O4 -0.21 2.30 2.10; H5 0.76 2.17 2.17; Ru(s) 0.75 -0.03 -0.17; Ru(s) -0.56 2.31 -0.14; H(l) -3.85 0.09 2.05; H(l) -2.11 3.85 2.35"}, "notes": ["Some of the clean face's values are from a cell of another width."], "doubts": ["Some of these results are doubtful; see the notes after them."], "notes_on_the_results": {"doubts": ["In rev-vdW-DF2 1 of 5 starts of HCOOH* on the clean face didn't stay as they were. The lowest of those became COOH* + H*, 0.36 eV below the given state, which may be short-lived."]}, "run_times": ["a search for a fragment's layers with the learned potential PET-MAD (190 atoms): 2,740 s on 16 vCPUs (AMD EPYC).", "anneals by molecular dynamics, and relaxations with a learned potential, and not DFT (136 atoms): 121 s on one shared H100.", "relaxations with a learned potential, and not DFT, 2 runs (136 to 141 atoms): 2 s each on one shared H100.", "rev-vdW-DF2 relaxation of a slab in our DFT code, 8 runs (136 to 141 atoms): 353 to 1,752 s each on 16 vCPUs (AMD EPYC, Intel Xeon).", "rev-vdW-DF2 single point on a slab in our DFT code, with a search for lower electronic states, 3 runs (136 to 141 atoms): 202 to 995 s each on 16 vCPUs (AMD EPYC, Intel Xeon).", "a search for a fragment's poses with the learned potential PET-MAD (105 atoms): 786 s on 16 vCPUs (AMD EPYC).", "a search for a fragment's poses among spectators with the learned potential PET-MAD (141 atoms): 705 s on 16 vCPUs (AMD EPYC).", "r²SCAN+rVV10 single point on a slab in our DFT code, with a search for lower electronic states, 2 runs (136 to 141 atoms): 408 to 473 s each on 16 vCPUs (AMD EPYC, Intel Xeon).", "optB88-vdW single point on a slab in our DFT code, with a search for lower electronic states, 2 runs (136 to 141 atoms): 75 to 224 s each on 16 vCPUs (AMD EPYC, Intel Xeon).", "RPBE single point on a slab in our DFT code, with a search for lower electronic states, 2 runs (136 to 141 atoms): 55 to 82 s each on 16 vCPUs (AMD EPYC).", "rev-vdW-DF2 force constants of an adsorbate by finite differences in our DFT code (141 atoms): 2,267 s on 16 vCPUs (Intel Xeon)."]}